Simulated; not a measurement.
{"formula": "WTe2", "space_group": "Pmn2_1", "property": "phonon spectrum", "method": {"name": "harmonic phonons by finite displacements in r²SCAN+rVV10", "program": "The DFT code for the forces and phonopy 4.13 for the interpolation, with our own scripts for the force constants and sums", "known_error": "In our tests on crystals that r²SCAN makes metals without moments, the entropy at 298 K was typically 2% from the measured one and at worst 13% too low (13 crystals), the highest optical frequency at Γ, without any longitudinal shift, typically 4% and at worst 14% (14), and the zone's boundary wasn't tested."}, "notes": ["The force constants are from frozen waves at 8 distinct wavevectors, on a superlattice that is at least 6 Å across. The softest waves were calculated again with more k-points.", "The electrons are smeared by 0.15 eV, which weakens any anomaly that comes from the Fermi surface.", "The sums over the modes are given whether or not the crystal survives to each temperature, and leave out anharmonicity, thermal expansion and the electrons' part.", "The k-points can move a metal's low modes far: in our tests a denser mesh raised one by half in one metal, and made a large imaginary one real in another.", "An instability that the Fermi surface causes between the calculated wavevectors could be missed, as could a weak one to a uniform strain.", "The Debye temperature is that of a Debye spectrum with the same mean frequency, and can lie far from the usual one, which rests on the sound waves.", "The dispersion's lines are in the reciprocal axes of the conventional cell, and run from Γ up to the wave that doubles the primitive cell. A point with * is interpolated, which is least sure for the lowest branches, and can make a real mode imaginary. On a superlattice under 10 Å across, a low mode with * can be off by half or more, as one was in our test of HfVGe.", "Wavevectors q are in the reciprocal axes of the conventional cell.", "The values leave out spin–orbit coupling."], "caution": "Some of these results are doubtful; see the notes after them.", "structure": {"cell": {"a": 3.5, "b": 6.278, "c": 14.379}, "sites": [["W", "2a", 0, 0.0565, 0], ["W", "2a", 0, 0.5882, 0.4852], ["Te", "2a", 0, 0.1921, 0.3914], ["Te", "2a", 0, 0.3144, 0.8481], ["Te", "2a", 0, 0.6603, 0.0938], ["Te", "2a", 0, 0.8453, 0.6372]], "relaxed_in": "r²SCAN+rVV10", "starting_structure": "a calculated one from the Materials Project"}, "values": {"has_imaginary_modes": null, "highest_frequency_cm-1": 240, "optical_frequencies_at_gamma_cm-1": [4, 22, 28, 81, 89, 90, 90, 112, 112, 116, 118, 118, 121, 127, 133, 134, 134, 136, 137, 156, 157, 160, 162, 162, 164, 174, 174, 214, 214, 215, 217, 239, 240], "frequencies_at_zone_boundary_cm-1": {"q = (0, 0, 1/2)": [3, 3, 16, 16, 20, 20, 84, 84, 90, 90, 112, 112, 117, 117, 118, 118, 130, 130, 135, 135, 136, 136, 156, 156, 162, 162, 162, 162, 174, 174, 213, 213, 216, 216, 240, 240], "q = (0, 1/2, 0)": [42, 43, 50, 52, 61, 61, 65, 65, 95, 95, 110, 110, 112, 112, 115, 115, 118, 119, 126, 127, 149, 150, 156, 156, 158, 158, 163, 163, 171, 171, 209, 209, 220, 220, 240, 240], "q = (0, 1/2, 1/2)": [44, 44, 50, 50, 63, 63, 63, 63, 95, 95, 109, 109, 112, 112, 115, 115, 119, 119, 127, 127, 149, 149, 156, 156, 158, 158, 163, 163, 171, 171, 209, 209, 220, 220, 240, 240], "q = (1/2, 1/2, 0)": [76, 76, 76, 76, 92, 92, 92, 92, 121, 121, 121, 121, 125, 125, 125, 125, 142, 142, 142, 142, 158, 158, 158, 158, 171, 171, 171, 171, 194, 194, 194, 194, 223, 223, 224, 224], "q = (1/2, 1/2, 1/2)": [76, 76, 76, 76, 92, 92, 92, 92, 121, 121, 121, 121, 125, 125, 125, 125, 141, 141, 142, 142, 158, 158, 158, 158, 171, 171, 171, 171, 194, 194, 194, 194, 223, 223, 224, 224], "q = (1/2, 0, 0)": [77, 77, 83, 83, 90, 90, 91, 91, 110, 110, 112, 112, 115, 115, 116, 116, 150, 150, 151, 151, 158, 158, 160, 160, 176, 176, 176, 176, 191, 191, 191, 191, 221, 221, 222, 222], "q = (1/2, 0, 1/2)": [80, 80, 80, 80, 89, 89, 92, 92, 111, 111, 112, 112, 115, 115, 116, 116, 150, 150, 152, 152, 157, 157, 160, 160, 175, 175, 176, 176, 190, 190, 191, 191, 221, 221, 222, 222]}, "dispersion_cm-1": {"(ζ, 0, 0)": {"ζ = 0": [0, 0, 0, 4, 22, 28, 81, 89, 90, 90, 112, 112, 116, 118, 118, 121, 127, 133, 134, 134, 136, 137, 156, 157, 160, 162, 163, 164, 174, 174, 214, 214, 215, 217, 239, 240], "ζ = 1/4*": [43, 45, 61, 63, 74, 74, 83, 87, 98, 102, 120, 121, 122, 124, 125, 126, 133, 135, 140, 142, 143, 144, 145, 146, 167, 168, 175, 178, 181, 183, 204, 205, 216, 216, 231, 232], "ζ = 1/2": [77, 77, 83, 83, 90, 90, 91, 91, 110, 110, 112, 112, 115, 115, 116, 116, 150, 150, 151, 151, 158, 158, 160, 160, 176, 176, 176, 176, 191, 191, 191, 191, 221, 221, 222, 222]}, "(0, ζ, 0)": {"ζ = 0": [0, 0, 0, 4, 22, 28, 81, 89, 90, 90, 112, 112, 116, 118, 118, 121, 127, 133, 134, 134, 136, 137, 156, 157, 160, 162, 163, 164, 174, 174, 214, 214, 215, 217, 239, 240], "ζ = 1/4*": [14, 28, 31, 38, 56, 56, 71, 78, 83, 85, 110, 111, 116, 117, 118, 119, 123, 127, 130, 132, 143, 146, 156, 156, 160, 160, 162, 165, 171, 171, 212, 213, 217, 218, 239, 240], "ζ = 1/2": [42, 43, 50, 52, 61, 61, 65, 65, 95, 95, 110, 110, 112, 112, 115, 115, 118, 119, 126, 127, 149, 150, 156, 156, 158, 158, 163, 163, 171, 171, 209, 209, 220, 220, 240, 240]}, "(0, 0, ζ)": {"ζ = 0": [0, 0, 0, 4, 22, 28, 81, 89, 90, 90, 112, 112, 116, 118, 118, 121, 127, 133, 134, 134, 136, 137, 156, 157, 160, 162, 163, 164, 174, 174, 214, 214, 215, 217, 239, 240], "ζ = 1/4*": [2, 4, 8, 11, 20, 26, 82, 87, 90, 91, 112, 112, 116, 118, 118, 120, 128, 132, 134, 135, 136, 137, 156, 157, 161, 162, 163, 163, 174, 174, 213, 213, 215, 216, 239, 240], "ζ = 1/2": [3, 3, 16, 16, 20, 20, 84, 84, 90, 90, 112, 112, 117, 117, 118, 118, 130, 130, 135, 135, 136, 136, 156, 156, 162, 162, 162, 162, 174, 174, 213, 213, 216, 216, 240, 240]}}, "density_of_states": {"bin_width_cm-1": 20, "percent_of_modes": [0, 2, 4, 8, 11, 12, 14, 16, 12, 5, 8, 7]}, "mean_frequency_cm-1": 138, "mean_frequency_by_element_cm-1": {"W": 148, "Te": 133}, "debye_temperature_of_the_mean_frequency_K": 264, "widest_gap_cm-1": 0, "zero_point_energy_meV_per_atom": 25.6, "vibrational_free_energy_meV_per_atom": {"50 K": 25, "100 K": 20, "200 K": -3, "298 K": -37, "600 K": -185, "1000 K": -441}, "vibrational_entropy_J_per_K_mol_atoms": {"50 K": 4.7, "100 K": 14.2, "200 K": 28.5, "298 K": 37.9, "600 K": 55.0, "1000 K": 67.6}, "isochoric_heat_capacity_J_per_K_mol_atoms": {"50 K": 9.1, "100 K": 17.9, "200 K": 22.8, "298 K": 23.9, "600 K": 24.7, "1000 K": 24.9}, "isochoric_specific_heat_at_298_K_J_per_g_K": 0.164, "mean_on_site_force_constant_N_per_m": {"W": 276, "Te": 148}, "rms_displacement_along_one_axis_at_298_K_Å": null, "rms_displacement_along_one_axis_at_0_K_Å": null, "rms_displacement_by_axis_at_298_K_Å": null}, "measured": ["Measured: Debye temperature 134 K (from the heat capacity).", "Measured: standard entropy 132.7 J/(mol K) (298.15 K, adiabatic calorimetry).", "Measured: standard entropy 132.7 J/(mol K), or 44.23 J/(K·mol of atoms) (298.15 K, adiabatic calorimetry)."], "ground_state": {"method": "r²SCAN+rVV10", "program": "dft", "energy_above_hull_meV_per_atom": 0, "magnetic_order": "none"}, "notes_on_the_results": {"notes": ["The mode of 3 cm⁻¹ at q = (0, 0, 1/2) is within the calculation's noise of zero, and so might be imaginary.", "The zone's boundary is listed only where a wave doubles the cell. The softest mode there has 58% of its kinetic energy on Te and 42% on W, and moves the atoms mostly along b.", "The spectrum has no gap wider than 6 cm⁻¹.", "A mode at Γ or on the zone's boundary is too soft, beside the calculation's noise, to be sure of its frequency or that it's real, so the displacements are unsettled and may be far off, and the sums at 50 to 200 K are less sure than the rest.", "It's calculated as a metal, without LO–TO splitting, so if the real crystal has a gap, the top of each band of modes may be too low.", "The remaining notes are on the crystal's structure and ground state.", "The ground state's bands, in r²SCAN+rVV10, touch or overlap only slightly, and that functional can close a real gap."]}, "run_times": {"this_property": ["r²SCAN+rVV10 single point, 110 runs: from 26 s (12 atoms, 240 k-points) to 7.5 min (24 atoms, 120 k-points) on 16 vCPUs, summing to 5.2 h.", "phonopy, phonon spectrum and thermal properties from given force constants (12 atoms): 2 s on 4 vCPUs (AMD EPYC).", "phonopy, phonon density of states from given force constants (12 atoms): 2 s on 4 vCPUs (AMD EPYC).", "phonopy, phonon dispersion from given force constants (12 atoms): 2 s on 4 vCPUs (AMD EPYC).", "Together these used 84 vCPU-hours."]}}